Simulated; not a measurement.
{"formula": "KNa2ZnF6", "space_group": "P2_1/c", "property": "Bader charges", "method": {"name": "r²SCAN, with Bader's analysis of the density", "program": "our DFT code", "known_error": "In our tests on over 100 crystals, our DFT code's and VASP's mean charges of an element differed by 0.01 e in the median, and by about 0.3 e at most, in perchlorates, where our DFT code's match a calculation with all the electrons."}, "notes": ["Sites are numbered by element in the order of the structure's list, and are given only where an element's atoms differ by 0.05 e or more.", "A Bader charge is not an oxidation state: in a salt it's usually smaller, and in an alloy it also counts how the atoms share the space.", "Our own script averages the atoms' charges, and gives any maximum of the density on a bond between two like atoms of a non-metal or metalloid to those atoms.", "Electrons between the atoms, as in an electride, count as an atom's unless the density has a maximum there.", "The remaining notes are on the crystal's structure and ground state.", "Without a U, r²SCAN can turn an insulating oxide or halide with moments into a metal.", "r²SCAN can give a metal moments that are too large, or that the real one lacks, and can choose the wrong order."], "caution": "The crystal's structure or ground state is in some doubt; see the notes after the results.", "structure": {"cell": {"a": 5.543, "b": 6.114, "c": 9.725, "beta": 122.67}, "sites": [["K", "2a", 0, 0, 0], ["Na", "4e", 0.2051, 0.0309, 0.7194], ["Zn", "2d", 0.5, 0, 0.5], ["F", "4e", 0.1963, 0.1471, 0.4848], ["F", "4e", 0.2094, 0.74, 0.8626], ["F", "4e", 0.4432, 0.1413, 0.3068]], "relaxed_in": "r²SCAN", "starting_structure": "a calculated one from the Alexandria database"}, "values": {"mean_charges_e": {"K": 0.9, "Na": 0.91, "Zn": 1.73, "F": -0.74}, "charges_of_unlike_sites_e": {"F1": -0.68, "F2": -0.82, "F3": -0.72}, "mean_basin_volumes_Å3": {"K": 19.4, "Na": 8.5, "Zn": 7.4, "F": 15.6}}, "ground_state": {"method": "r²SCAN", "program": "our DFT code", "energy_above_hull_meV_per_atom": 44, "magnetic_order": "ferromagnetic", "kind_of_order_is_decided_in_this_method": false}, "notes_on_the_results": {"notes": ["The remaining notes are on the crystal's structure and ground state.", "The magnetic order is undecided, since the lowest states are too close to rank with confidence."]}, "run_times": {"this_property": ["Our DFT code, r²SCAN single point with Bader charges (20 atoms, 320 k-points, spin-polarised): 90 s on 16 vCPUs (Intel Xeon)."]}}